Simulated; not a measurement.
{"formula": "La3NiGe3", "space_group": "C2/m", "property": "magnetic moments under pressure", "method": {"name": "r²SCAN, from cells of slightly less and more volume with the shape and atoms relaxed, at 0 K", "program": "dft", "known_error": "In our tests of r²SCAN on three strongly magnetic metals, the net moment's fall with pressure was within 12% of the measured one in two of them, but three times too small in YFe₂, and in 29 crystals whose d ln m/d ln V was 1 or more, another meta-GGA found no magnetic order in half, and typically differed by a factor of two in the rest."}, "notes": ["The remaining notes are on the crystal's structure and ground state.", "r²SCAN can give a metal moments that are too large, or that the real one lacks, and can choose the wrong order."], "caution": "The crystal's structure or ground state is in some doubt; see the notes after the results.", "structure": {"cell": {"a": 11.362, "b": 4.372, "c": 14.528, "beta": 110.47}, "sites": [["La", "4i", 0.031, 0, 0.3897], ["La", "4i", 0.1052, 0, 0.9205], ["La", "4i", 0.2487, 0, 0.2346], ["Ni", "4i", 0.2621, 0, 0.6081], ["Ge", "4i", 0.3287, 0, 0.4587], ["Ge", "4i", 0.3935, 0, 0.9232], ["Ge", "4i", 0.4514, 0, 0.7603]], "relaxed_in": "r²SCAN", "starting_structure": "a calculated one from the Alexandria database"}, "values": {"log_moment_slope_with_log_volume": 0.12, "hydrostatic_bulk_modulus_GPa": 68.0}, "ground_state": {"method": "r²SCAN", "program": "dft", "energy_above_hull_meV_per_atom": 55, "magnetic_order": "ferromagnetic", "kind_of_order_is_decided_in_this_method": false}, "notes_on_the_results": {"notes": ["With 2% less and more volume (steps of 0.02 in ln V), and the shape and atoms relaxed, in the same magnetic order, the pressure changes by +1.42 and −1.30 GPa, which is a bulk modulus of 68.0 GPa. Each 1% of volume changes a by 0.43%, b by 0.26% and c by 0.32%, and the angles too.", "The integral of the spin density's size, which is 0.17 μB per atom, changes by −0.40% when squeezed and by +0.08% when stretched, so d ln m/d ln V is 0.12. The net moment changes by +0.002 and −0.005 μB per formula unit.", "The remaining notes are on the crystal's structure and ground state.", "The magnetic order is undecided, since the lowest states are too close to rank with confidence."]}, "run_times": {"this_property": ["r²SCAN relaxation in a fixed cell, 9 runs (14 atoms, 288 k-points, spin-polarised): from 92 s (3 steps) to 3.1 min (4 steps) on 16 vCPUs (Intel Xeon), summing to 21 min."]}}